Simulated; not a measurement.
{"formula": "Ti8CuBi2", "space_group": "C2/m", "property": "relaxed structure and formation energy", "method": {"name": "r²SCAN", "program": "dft", "known_error": "On alloys and other crystals with few anions or none in our tests, it missed measured formation enthalpies by 0.05 eV per atom and volumes by 1.5% on average. Its competing phases and elements may have used any of our builds. Put on one zero, their energies agreed within 0.13 meV per atom in nine of ten, but about one magnetic run in fifty ended in another state."}, "notes": ["A learned potential took the relaxation's first steps, and DFT finished it. No distortion of lower symmetry was looked for, except any that an order of spins or orbitals brings, so the crystal may be unstable against one.", "The values with spin–orbit coupling rest on a further run, with no atom moved and the spins started along c. All the others leave it out. In our tests on four compounds of Pb, formation energies lay 0.12 eV per atom below measured enthalpies on average without the coupling, and 0.03 below with it.", "The hull is built from a list of measured and predicted phases of these elements, in the same method. Most of those were relaxed by a learned potential and then loosely by DFT, which in a few left the potential's cell as it was.", "In our tests the cohesive energies of 22 transition metals missed by 0.4 eV per atom on average, and a compound carries its elements' errors in proportion.", "Without spin–orbit coupling, which lowers free atoms of Tl, Pb, Bi and Po, the cohesive energy is too high.", "The states at the Fermi level are averaged over about 0.1 eV.", "A label such as Ti1 counts that element's sites, in the structure's order.", "The formation energy is relative to ω-Ti (lower in r²SCAN than its usual form), fcc Cu and rhombohedral Bi.", "Our list of phases has no other structure of this formula, so none was compared.", "r²SCAN can give a metal moments that are too large, or that the real one lacks, and can choose the wrong order."], "structure": {"cell": {"a": 15.547, "b": 4.642, "c": 5.478, "beta": 90.27}, "sites": [["Ti", "4i", 0.0818, 0, 0.4362], ["Ti", "4i", 0.1612, 0, 0.8621], ["Ti", "4i", 0.27, 0, 0.3436], ["Ti", "4i", 0.4593, 0, 0.2726], ["Cu", "2a", 0, 0, 0], ["Bi", "4i", 0.3491, 0, 0.817]], "relaxed_in": "r²SCAN", "before_relaxation": {"source": "a calculated one from the Alexandria database", "space_group": "C2/m", "cell": {"a": 15.471, "b": 4.644, "c": 5.526, "beta": 90.4}, "sites": [["Ti", "4i", 0.0818, 0, 0.4297], ["Ti", "4i", 0.1604, 0, 0.8654], ["Ti", "4i", 0.2699, 0, 0.3468], ["Ti", "4i", 0.4565, 0, 0.2764], ["Cu", "2a", 0, 0, 0], ["Bi", "4i", 0.3486, 0, 0.8208]]}}, "values": {"formation_energy_eV_per_atom": -0.107, "energy_above_hull_meV_per_atom": 62, "cohesive_energy_eV_per_atom": 4.28, "band_gap_eV": 0.0, "states_at_fermi_level_per_eV_per_atom": 0.69, "unenhanced_sommerfeld_coefficient_mJ_per_K2_per_mol_of_atoms": 1.63, "density_g_per_cm3": 7.26, "volume_Å3_per_atom": 17.97, "magnetic_order": "antiferromagnetic", "kind_of_order_is_decided_in_this_method": true, "net_moment_μB_per_formula_unit": 0.0, "formation_energy_with_spin_orbit_eV_per_atom": -0.083, "band_gap_with_spin_orbit_eV": 0.0, "states_at_fermi_level_with_spin_orbit_per_eV_per_atom": 0.69, "dimensions_of_bonding": 3, "is_polar": false, "nearest_neighbours_Å": {"Ti–Cu": 2.62, "Ti–Ti": 2.63, "Ti–Bi": 2.87}, "neighbours": {"Ti1": "10 Ti at 2.63 to 3.48 Å, 1 Cu at 2.70 Å and 2 Bi at 2.91 Å [1 more Cu at 3.35 Å]", "Ti2": "1 Cu at 2.62 Å, 8 Ti at 2.63 to 3.38 Å and 3 Bi (2 at 2.92 and 1 at 2.93 Å) [distorted anticuboctahedron]", "Ti3": "10 Ti at 2.79 to 3.48 Å and 4 Bi (1 at 2.87, 2 at 3.09 and 1 at 3.14 Å)", "Ti4": "9 Ti at 2.79 to 3.25 Å, 2 Cu at 2.83 Å and 2 Bi at 3.02 Å", "Cu": "8 Ti (2 at 2.62, 2 at 2.70 and 4 at 2.83 Å) [cube]", "Bi": "11 Ti at 2.87 to 3.14 Å"}, "shortest_distances_of_other_pairs_Å": {"Cu–Bi": 3.45}, "lowest_mixture_of_other_formulas": [{"formula": "Ti3Bi", "space_group": "C2/m", "share_of_atoms": 0.727, "formation_energy_eV_per_atom": -0.189, "structure_is_from": "our own calculations"}, {"formula": "Ti2Cu", "space_group": "I4/mmm", "share_of_atoms": 0.273, "formation_energy_eV_per_atom": -0.117, "structure_is_from": "the Materials Project"}], "energy_above_that_mixture_meV_per_atom": 62}, "run_times": {"relaxation_and_ground_state": ["The learned potential PET-MAD, first guess at the structure, which DFT may not use (11 atoms): 11 s on 4 vCPUs (AMD EPYC).", "r²SCAN single point, 2 runs (11 atoms, 60 k-points, spin-polarised): 1.8 to 2.1 min each on 4 vCPUs (Intel Xeon).", "r²SCAN single point, 5 runs (spin-polarised, light settings): from 20 s (11 atoms, 200 k-points) to 12 min (22 atoms, 96 k-points) on 16 vCPUs, summing to 17 min.", "r²SCAN relaxation, 4 runs (spin-polarised): from 60 s (22 atoms, 96 k-points, 6 steps) to 2.4 min (22 atoms, 96 k-points, 7 steps) on 16 vCPUs (Intel Xeon), summing to 7.0 min.", "r²SCAN single point (11 atoms, 192 k-points, light settings): 39 s on 4 vCPUs (Intel Xeon).", "r²SCAN single point, 55 runs (spin-polarised): from 9 s (11 atoms, 192 k-points, light settings) to 3.7 min (22 atoms, 96 k-points, light settings) on 16 vCPUs, summing to 46 min.", "r²SCAN single point with band energies (22 atoms, 240 k-points, bands at 176 k-points, spin-polarised): 1.8 min on 16 vCPUs (Intel Xeon).", "r²SCAN single point with density of states (22 atoms, 70 k-points, 560-point k-mesh for the density of states, spin-polarised): 98 s on 16 vCPUs (Intel Xeon).", "r²SCAN+SOC single point with density of states (22 atoms, 70 k-points, 560-point k-mesh for the density of states): 8.8 min on 16 vCPUs (Intel Xeon).", "Together these used 22 vCPU-hours."]}}